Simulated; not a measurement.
{"formula": "V6MnGa", "space_group": "Pm-3", "property": "magnetic ordering temperature, exchange couplings and magnons", "method": {"name": "r²SCAN linear response, with a classical Monte Carlo", "program": "The DFT code and UppASD 6.0.2"}, "notes": ["The spins are turned slightly, with all the electrons free to relax, and the energy is mapped on E = −Σ J e·e over pairs of unit vectors, so a positive J favours parallel spins.", "The Curie–Weiss temperature is much rougher than an ordering temperature, and can have the wrong sign where couplings compete.", "A coupling's neighbours are the number of such pairs that an atom of its first site has, on average.", "The remaining notes are on the crystal's structure and ground state.", "r²SCAN can give a metal moments that are too large, or that the real one lacks, and can choose the wrong order."], "caution": "Some of these results are doubtful; see the notes after them.", "structure": {"cell": {"a": 4.725}, "sites": [["V", "6f", 0.2433, 0, 0.5], ["Mn", "1a", 0, 0, 0], ["Ga", "1b", 0.5, 0.5, 0.5]], "relaxed_in": "r²SCAN", "starting_structure": "a calculated one from the Open Quantum Materials Database"}, "values": {"curie_temperature_K": 436, "mean_field_temperature_K": 571, "curie_weiss_temperature_K": -296, "model_keeps_the_order": true, "magnon_bandwidth_meV": 333, "mean_spins_with_what_they_induce_μB": {"V": 0.41, "Mn": 2.3}, "chief_couplings": [{"pair": "V–V", "distance_Å": 2.3, "neighbours": 1, "spins": "parallel", "J_meV": -5.6}, {"pair": "V–V", "distance_Å": 2.43, "neighbours": 1, "spins": "parallel", "J_meV": -9.1}, {"pair": "V–V", "distance_Å": 2.89, "neighbours": 8, "spins": "parallel", "J_meV": -2.4}, {"pair": "V–Mn", "distance_Å": 2.63, "neighbours": 2, "spins": "opposed", "J_meV": -19.7}, {"pair": "V–Mn", "distance_Å": 4.29, "neighbours": 2, "spins": "opposed", "J_meV": -6.6}, {"pair": "V–Mn", "distance_Å": 5.41, "neighbours": 4, "spins": "opposed", "J_meV": -1.1}, {"pair": "Mn–Mn", "distance_Å": 6.68, "neighbours": 12, "spins": "parallel", "J_meV": 1.6}]}, "ground_state": {"method": "r²SCAN", "program": "dft", "energy_above_hull_meV_per_atom": 27, "magnetic_order": "ferrimagnetic"}, "notes_on_the_results": {"notes": ["In this calculation it is a metal.", "All of one atom's couplings add up to: V +28.9, Mn +379 meV. In such a sum each counts as positive where it favours this order. The model fades them out between 12 and 24 Å, and each sum is of the faded ones, though the chief couplings are given whole. In the model, parallel spins lie 98 meV per spin above this order, with the structure held.", "In the model this order is stable against every small turn, so no spiral, canting or other order lies lower.", "Pairs with the small moments of V carry 96% of the couplings. Such moments change their size as they turn, which the model leaves out, so the temperatures are rough. Couplings that oppose this order cancel 36% of those that favour it. The Monte Carlo's figure is sensitive to errors in that share. In a ferrimagnet the Curie–Weiss temperature describes only the susceptibility far above the transition, and says little about the transition itself.", "The magnons are from linear spin-wave theory without anisotropy, and the long waves' energy doesn't go as the square of their wavevector, so no stiffness is given for them. The higher magnons would be broadened by the electrons' spin flips.", "The response is on a k-mesh of 864 points, with a smearing of 0.1 eV.", "A metal's distant couplings converge slowly. In our test on 142 metals of up to 16 atoms, by the force theorem, a k-mesh 1.5 times as fine, with the couplings faded out by 36 Å, changed the mean-field temperature by a median 1%. It changed those stiffnesses and magnon speeds that we would give as values by a median 3%, and one in ten by over 14%, and it reversed the order's stability against small turns in 9 of the metals."]}, "run_times": {"this_property": ["r²SCAN single point (8 atoms, 128 k-points, spin-polarised, light settings): 6 s on 4 vCPUs (AMD EPYC).", "r²SCAN single point with exchange couplings (8 atoms, 864 k-points, spin-polarised): 3.0 min on 8 vCPUs (AMD EPYC).", "UppASD, classical Heisenberg Monte Carlo temperature scan with the model's ground state and spin waves (7 spins and 13,361 couplings per cell, supercells of some thousands of spins): 11 min on 4 vCPUs (AMD EPYC).", "Together these used 67 vCPU-minutes."]}}